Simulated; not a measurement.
{"formula": "KNiIrF6", "space_group": "Imma", "property": "altermagnetism and spin splitting", "method": {"name": "r²SCAN+U (U = 2.4 eV on Ni)", "program": "dft", "known_error": "Its classing of a given order agreed with a second analysis for all 137 antiferromagnets in our tests, and r²SCAN overstated the largest splitting by 40% in the one metal that we set against photoemission (Yang et al., arXiv:2405.12575)."}, "notes": ["The remaining notes are on the crystal's structure and ground state.", "In our tests on five chlorides and bromides, the gap in r²SCAN with a U was up to 1.5 eV too narrow. We have tested no fluoride, whose gap may be several eV too narrow.", "With spin–orbit coupling a gap in r²SCAN+U is usually too narrow, so it needn't be nearer the real one than the gap without.", "r²SCAN+U can choose the wrong magnetic order, or give one to a crystal that really has none."], "values": {"is_altermagnet": true, "largest_spin_moment_within_a_sphere_μB": 1.73, "wave_type": "d", "mean_splitting_in_the_top_1_eV_of_filled_states_eV": 0.014, "mean_splitting_in_the_bottom_1_eV_of_empty_states_eV": 0.032, "largest_splitting_in_those_filled_states_eV": 0.146, "is_clearly_below_other_sorts_of_order": true, "best_other_order_less_best_altermagnet_meV_per_magnetic_atom": 0.5}, "structure": {"cell": {"a": 7.109, "b": 7.284, "c": 10.345}, "sites": [["K", "4e", 0, 0.25, 0.6672], ["Ni", "4a", 0, 0, 0], ["Ir", "4c", 0.25, 0.25, 0.25], ["F", "4e", 0, 0.25, 0.341], ["F", "4e", 0, 0.25, 0.9336], ["F", "16j", 0.2057, 0.0375, 0.1309]], "relaxed_in": "r²SCAN+U (U = 2.4 eV on Ni)", "starting_structure": "a calculated one from the Alexandria database"}, "ground_state": {"method": "r²SCAN+U", "program": "dft", "energy_above_hull_meV_per_atom": 61, "magnetic_order": "antiferromagnetic"}, "notes_on_the_results": {"notes": ["In the calculated order, spins are opposed in all of the Ni–Ni pairs at 3.64 Å. The real crystal's pattern can be another.", "It is an altermagnet, of d-wave type. No translation or inversion takes one spin's atoms to the other's, but a twofold rotation does. So the two spins' bands are split, with a sign that changes across two surfaces through Γ. Of the orders that were searched, the best that isn't an altermagnet lies 0.5 meV per Ni higher. That compares the best order of each sort on the structure and k-points of the search's rougher runs, and so leaves out what each gains by relaxing. An order that alternates from cell to cell is no altermagnet. For each of the 4 distinct ways to double the cell, the one that is most like this order was also run, with no atom moved from this order's own relaxed structure. The lowest of those, which alternates across the (101) planes, lies 0.5 meV per Ni higher. The energy that is given for the best other order counts the lowest of the doubled cells too.", "The splittings leave out spin–orbit coupling, and are between each band and the same band of the other spin at its k-point. A mean splitting is over a mesh of 251 k-points that is skewed to keep off the planes where symmetry allows no splitting. The largest splitting found in the top 1 eV of the filled states is 0.15 eV, between −0.23 and −0.08 eV from the valence top, at the zone-boundary point k = (0, 0.5, 0.5). Bands are paired in order of energy, which understates a splitting where they cross. Here k is in the reciprocal axes of the conventional cell."]}, "run_times": {"this_property": ["r²SCAN+U single point with band energies (18 atoms, 144 k-points, bands at 125 k-points, spin-polarised): 44 s on 16 vCPUs (Intel Xeon).", "r²SCAN+U single point, 5 runs (spin-polarised): from 17 s (18 atoms, 4×4×4 k-mesh) to 45 s (36 atoms, 32 k-points) on 16 vCPUs (Intel Xeon), summing to 2.9 min.", "Together these used 58 vCPU-minutes."]}}